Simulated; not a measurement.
{"formula": "CrO2", "space_group": "Pnma", "property": "electric field gradients and quadrupole couplings", "method": {"name": "r²SCAN+U (U = 1 eV on Cr)", "program": "dft", "known_error": "In our tests on 74 crystals, none a known magnet or with a U, 83 quadrupole couplings lay typically 10% from the measured ones, but small ones can be far off, and in four salts with nearly degenerate d orbitals Fe's Mössbauer splittings were mostly 1.6 to 3 times too large."}, "notes": ["The gradients are for atoms at rest. Vzz is the tensor's principal value of largest size. A coupling is the size of eQVzz/h, for the isotope's tabulated quadrupole moment Q (Stone, IAEA, INDC(NDS)-0833, 2021). A site's number counts its element's sites in the structure's order.", "The gradients are those of the magnetic state, whose order, uneven filling of the orbitals or slight distortion can give a site a gradient or an asymmetry that the structure's symmetry forbids. Where it makes a site's atoms differ, the largest is given. An NQR line leaves out the hyperfine field of that order, which would split it.", "The remaining notes are on the crystal's structure and ground state.", "r²SCAN+U can choose the wrong magnetic order, or give one to a crystal that really has none."], "caution": "Some of these results are doubtful; see the notes after them.", "values": {"sites": {"Cr": {"Vzz_1e21_V_per_m2": -4.63, "asymmetry": 0.56, "isotope": "53Cr", "quadrupole_coupling_size_MHz": 16.8, "highest_NQR_line_MHz": 8.82}, "O1": {"Vzz_1e21_V_per_m2": 2.42, "asymmetry": 0.13, "Vzz_axis": "at 39° to its shortest bond (to Cr)", "isotope": "17O", "quadrupole_coupling_size_MHz": 1.5, "highest_NQR_line_MHz": 0.448}, "O2": {"Vzz_1e21_V_per_m2": 0.26, "asymmetry": 0.24, "Vzz_axis": "towards a neighbouring Cr", "isotope": "17O", "quadrupole_coupling_size_MHz": 0.16, "highest_NQR_line_MHz": 0.048}}}, "structure": {"cell": {"a": 9.192, "b": 2.928, "c": 4.641}, "sites": [["Cr", "4c", 0.1384, 0.25, -0.0121], ["O", "4c", 0.2786, 0.25, 0.6996], ["O", "4c", 0.4612, 0.25, 0.3043]], "relaxed_in": "r²SCAN+U (U = 1 eV on Cr)", "starting_structure": "a calculated one from the Materials Project"}, "ground_state": {"method": "r²SCAN+U", "program": "dft", "energy_above_hull_meV_per_atom": 76, "magnetic_order": "ferromagnetic"}, "notes_on_the_results": {"notes": ["By Löwdin's projections, O1's p orbital along the axis of Vzz holds 1.56 electrons, and the two across it 1.65 each on average; O2's p orbital along the axis of Vzz holds 1.61 electrons, and the two across it 1.62 each on average. These counts move charge from anions to cations, so they compare only between sites with like neighbours, and to about 0.03 electron. In our tests an imbalance of under 0.2 electron followed the gradient poorly.", "At Cr, a coarser mesh of k-points may change the gradient by up to a quarter, or by 0.04 × 10²¹ V/m² where it is small.", "The remaining notes are on the crystal's structure and ground state.", "The crystal lies 76 meV per atom above another structure of this formula, one from the Materials Project in space group P4_2/mnm.", "The electrons with a U may settle in several states, and this is the lowest that a search found in this cell.", "The crystal comes out as a metal with its U, which suits insulators: a U favours moments, and an order of charges or orbitals that would open a gap can be missed."]}, "run_times": {"this_property": ["r²SCAN+U single point with electric field gradients, 2 runs (12 atoms, spin-polarised): 24 s (704 k-points) and 49 s (1,440 k-points) on 16 vCPUs (AMD EPYC).", "r²SCAN+U single point (12 atoms, 704 k-points, spin-polarised): 39 s on 16 vCPUs (AMD EPYC).", "Together these used 30 vCPU-minutes."]}}